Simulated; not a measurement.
{"fragment": "CH3NC(CH3)NCH2", "formula": "C4H8N2", "face": "RuAl(110)", "about": "Part of a network of reactions for the thermal atomic layer deposition of RuAl on itself. The slab was cut from the crystal at rev-vdW-DF2's lattice (a = 2.993 Å), and is 6.3 Å thick, with its lowest 50% of atoms held and Al and Ru outermost. In rev-vdW-DF2 its surface energy is 42% above that of the lowest face that was tried, (100), at chemical potentials midway between those of the film's equilibria with its two neighbouring solids. In rev-vdW-DF2's tests of this slab with Cl, CO and an adatom, a finer k-mesh than the energies' moved an energy of adsorption by up to 0.007 eV (0.4%), a wider cell (where the site was the same) by 0.01 eV (0.6%), and more held layers by 0.05 eV (2.7%), where the percentages are of those energies' mean size. The clean slab has no moment in rev-vdW-DF2, but r²SCAN+rVV10 has a magnetic state that is 1 meV an atom lower, which isn't used.", "method": "Plane-wave PAW DFT. rev-vdW-DF2 made the structures and vibrations, from starts that learned potentials proposed, and r²SCAN+rVV10, optB88-vdW and RPBE are single points on those structures. optB88-vdW is close kin to rev-vdW-DF2, so their agreement shows little, and RPBE has no dispersion, so it binds large fragments too weakly. A star marks what is adsorbed. Each fragment is alone in its cell on a clean face, where a film that grows is crowded and rough. Energies are electronic, with no zero-point energy unless they say so. The slab is Al32Ru32, with its lowest 32 atoms held, in a cell of 1.01 nm² by 25 Å, with a dipole correction. Its k-mesh is 2×2 shifted for structures and 3×3 for energies, which are extrapolated from a Gaussian smearing of 0.2 eV. Each energy had a search for lower electronic states. rev-vdW-DF2's also tested for a magnet, and the other methods have spin only where it found one. Free molecules and solids were relaxed in rev-vdW-DF2 too, in cells and meshes of their own, and each method has one cutoff for them and the slab. Atoms count as bonded within 1.22 times the sum of their covalent radii plus 0.1 Å, and hollows of different stacking aren't told apart. Wavenumbers are with the slab held still, so by the reduced mass the stretch of a bond to one of its atoms is too low, by up to about half where that atom is much the lighter.", "search": "The learned potential PET-MAD relaxed 112 starts, which were made by docking it at random sites. It then tried 96 changes to the lowest. Another learned potential relaxed 144 more starts. DFT relaxed 5 of the proposed structures.", "known_errors": ["Against 9 binding energies of H, O and small molecules on Ru, Rh and Ir, derived from measurements, the mean absolute error was 0.33 eV (29% of the mean size) in rev-vdW-DF2, 0.49 (43%) in r²SCAN+rVV10, 0.33 (29%) in optB88-vdW and 0.29 (25%) in RPBE. In rev-vdW-DF2, all of them were too strong. RPBE's error is mostly that of NH₃ and two alkanes, which it binds too weakly or not at all. In rev-vdW-DF2, 7 differences between them of over 0.2 eV (0.61 on average) were 25% off, and 100% had the right sign. So rev-vdW-DF2 missed our pass mark (0.2 eV and 25%, with differences under 50% off and 85% right in sign). Trends between faces are barely tested. No measured case had a halogen, a precursor or a large ligand, or was on Mo or a compound.", "A random 75 early fragments were searched again, about three times as hard and from another seed. In rev-vdW-DF2 that found a state over 0.1 eV lower (3% of a mean formation energy) in 6 of them, by at most 0.8 eV. The larger ones among them had had about 50 to 65 starts on PET-MAD, where later ones have 112."], "first_starts_that_became_something_else_on_PET-MAD": {"CH3NC(CH3)NC* + 2 H*": 1}, "adsorption_energy_eV": {"reaction": "CH3NC(CH3)NCH2(g) → CH3NC(CH3)NCH2*", "rev-vdW-DF2": -3.15, "r²SCAN+rVV10": -3.53, "optB88-vdW": -3.04, "RPBE": -1.55, "range": "1.98 eV, 70% of their mean size (0.49 eV without RPBE)", "signs": "agree"}, "formation_energy_eV": {"reaction": "4 CH4(g) + 2 NH3(g) → CH3NC(CH3)NCH2* + 7 H2(g)", "rev-vdW-DF2": 2.99, "r²SCAN+rVV10": 3.39, "optB88-vdW": 2.99, "RPBE": 5.24, "range": "2.25 eV, 62% of their mean size (0.40 eV without RPBE)", "signs": "agree"}, "desorption": {"about": "Whole, by detailed balance with an ideal gas, assuming that every collision sticks with no barrier, on 15 sites a nm². It may react sooner. The adsorbate's atoms vibrate harmonically on a rigid slab, with imaginary modes and those under 50 cm⁻¹ raised to that, which understates the entropy of what is loosely bound.", "°C": [200, 300, 400], "rev-vdW-DF2_zero_point_change_on_adsorbing_eV": 0.01, "free_energy_of_adsorption_at_10_Pa_eV": {"rev-vdW-DF2": [-1.68, -1.38, -1.08], "r²SCAN+rVV10": [-2.07, -1.76, -1.46], "optB88-vdW": [-1.57, -1.27, -0.97], "RPBE": [-0.08, 0.22, 0.52]}, "log10_rate_constant_per_s": {"rev-vdW-DF2": [-14.0, -8.2, -4.2], "r²SCAN+rVV10": [-18.1, -11.6, -7.1], "optB88-vdW": [-12.8, -7.3, -3.4], "RPBE": [3.1, 5.9, 7.8], "range": [21.2, 17.5, 14.9], "range_without_RPBE": [5.3, 4.3, 3.7]}}, "in_rev-vdW-DF2": {"bonded": "C to 2 Ru; H to 1 Ru; N to 1 Al and 1 Ru; N to 1 Ru", "bonds_to_the_slab_Å": {"C1–Ru(s)": [2.15, 2.25], "H3–Ru(s)": [1.85], "N4–Al(s)": [1.94], "N4–Ru(s)": [2.25], "N10–Ru(s)": [2.15]}, "own_bonds_Å": {"C1–H3": 1.2, "C1–N4": 1.41, "N4–C5": 1.38, "C5–C6": 1.5, "C5–N10": 1.32, "N10–C11": 1.47}, "bader_charge_e": -0.86, "bader_charges_e": {"C1": 0.11, "N4": -1.35, "C5": 0.97, "C6": 0.02, "N10": -1.11, "C11": 0.32}, "work_function_eV": {"clean": 4.91, "with_it": 3.69}, "d_band_centre_of_the_bonded_atoms_when_clean_eV": -0.83, "largest_move_of_a_slab_atom_Å": 0.2, "wavenumbers_cm-1": "48 73 105 134 147 210 219 259 311 338 395 448 529 541 621 682 802 925 993 1002 1031 1075 1116 1161 1198 1306 1352 1376 1403 1422 1431 1455 1469 1520 1963 2905 2939 2979 2992 2995 3029 3067", "poses_and_their_eV_above_it_on_the_structures_mesh": [["C to 2 Ru; H to 1 Ru; N to 1 Al and 1 Ru; N to 1 Ru", 0.0], ["C to 1 Ru; N to 1 Al and 1 Ru; N to 1 Ru", 0.24], ["C to 1 Ru; N to 1 Al and 1 Ru (×2)", 0.26]], "structure_Å": "C1 0.00 0.00 1.73; H2 -0.68 0.08 2.59; H3 0.74 0.94 1.83; N4 0.71 -1.21 1.58; C5 0.87 -2.23 2.49; C6 0.17 -2.13 3.81; H7 0.67 -1.40 4.47; H8 0.13 -3.09 4.33; H9 -0.86 -1.79 3.65; N10 1.63 -3.23 2.09; C11 1.93 -4.31 3.04; H12 2.87 -4.78 2.75; H13 2.03 -3.94 4.07; H14 1.14 -5.09 3.01; Ru(s) 0.58 1.39 0.05; Ru(s) -0.99 -1.02 0.11; Al(s) 1.73 -1.15 -0.07; Ru(s) 2.39 -3.60 0.12"}, "run_times": ["a search for a fragment's poses with the learned potential PET-MAD (78 atoms): 440 s on 16 vCPUs (AMD EPYC).", "relaxations with a learned potential, and not DFT (78 atoms): 27 s on one shared H100.", "rev-vdW-DF2 relaxation of a slab, 6 runs (64 to 78 atoms): 22 to 327 s each on 16 vCPUs (AMD EPYC, Intel Xeon).", "rev-vdW-DF2 single point on a slab, with a search for lower electronic states, 3 runs (64 to 78 atoms): 15 to 615 s each on 16 vCPUs (AMD EPYC, Intel Xeon).", "r²SCAN+rVV10 single point on a slab, with a search for lower electronic states, 2 runs (64 to 78 atoms): 156 to 202 s each on 16 vCPUs (AMD EPYC, Intel Xeon).", "optB88-vdW single point on a slab, with a search for lower electronic states, 2 runs (64 to 78 atoms): 29 to 86 s each on 16 vCPUs (AMD EPYC).", "RPBE single point on a slab, with a search for lower electronic states, 2 runs (64 to 78 atoms): 24 to 38 s each on 16 vCPUs (AMD EPYC, Intel Xeon).", "rev-vdW-DF2 force constants of an adsorbate by finite differences in the DFT code, 3 runs (78 atoms): 483 to 1,364 s each on 16 vCPUs (Intel Xeon)."]}